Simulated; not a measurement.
{"formula": "VRh6Ga", "space_group": "P4/mmm", "property": "optical response and colour of a metal", "method": {"name": "r²SCAN", "program": "dft", "known_error": "In our tests on 21 metals, its reflectance near 633 nm missed the measured one by 4 percentage points in the median, but by 19 to 28 in copper, TiN and AuAl₂, and in an earlier test by 38 in VN."}, "notes": ["The spectrum is that of independent particles, without local fields or spin–orbit coupling. The free electrons' damping isn't calculated, but taken as 0.1 eV. The transitions between bands are smeared by 0.1 eV, and their lifetimes, which would smooth peaks and dips, are left out.", "A reflectance is a flat surface's at normal incidence, and the colour is that of its mirror reflection in daylight. They and ε are means over polarisations. The film is free-standing and has that mean ε, and the sunlight is AM1.5G. The sphere is far smaller than the wavelength, and a value for a range is a mean over photon energy.", "The lowest plasmon is taken as the first energy at which ε₁ rises through zero with an ε₂ under 2, or under 5 if that zero is sharp. The strongest peak of energy loss can lie far higher. Over 8 eV ε₁ often grazes zero, so the plasmon can be many eV wide, and another zero could have counted. Its energy hasn't been tested against measurement."], "structure": {"cell": {"a": 3.794, "c": 7.564}, "sites": [["V", "1a", 0, 0, 0], ["Rh", "1c", 0.5, 0.5, 0], ["Rh", "1d", 0.5, 0.5, 0.5], ["Rh", "4i", 0, 0.5, 0.2435], ["Ga", "1b", 0, 0, 0.5]], "relaxed_in": "r²SCAN", "starting_structure": "a calculated one from the Alexandria database"}, "values": {"unscreened_plasma_energy_of_free_electrons_eV": 4.79, "least_unscreened_plasma_energy_over_polarisations_eV": 3.98, "polarisation_of_plasmon_and_onset": "across c", "lowest_plasmon_eV": 21.88, "interband_onset_eV": null, "reflectance_percent": {"450 nm": 73, "550 nm": 75, "633 nm": 74, "650 nm": 74}, "permittivity_at_633_nm": {"ε1": -19, "ε2": 57}, "interband_ε2": {"0.5 eV": 89, "0.75 eV": 64, "1 eV": 68, "1.25 eV": 65, "1.5 eV": 63, "2 eV": 54, "3 eV": 19, "5 eV": 6.2}, "plasmonic_quality_−ε1/ε2_at_633_nm": 0.34, "colour_CIELAB": {"L*": 89, "a*": 0, "b*": 1, "C*": 1}, "sunlight_absorbed_by_an_opaque_piece_percent": 28, "daylight_through_a_10_nm_film_percent": 8, "width_of_hyperbolic_range_eV": 0.0, "absorption_of_a_small_sphere_in_water_um2_per_um3": {"400 to 700 nm": 6.9, "700 to 1350 nm": 2.2}, "mean_interband_ε2_from_800_to_2500_nm": 68}, "ground_state": {"method": "r²SCAN", "program": "dft", "energy_above_hull_meV_per_atom": 9, "magnetic_order": "none"}, "notes_on_the_results": {"notes": ["The free electrons' plasma energy is 4.79 eV (5.1 across c and 4.0 along c). The plasmon is given for light polarised across c, where the crystal conducts best. That polarisation's ε₁ first rises through zero at 0.74 eV, but with an ε₂ of 63 that is too damped to count as a plasmon. The lowest zero that is sharp, or has little loss, is the plasmon at 21.88 eV.", "For light polarised across c, the ε₂ of the transitions between bands is already over 1 at 0.3 eV, the lowest energy that is looked at, so no onset is given. A clear window, in which it stays under 1 just above the plasmon, is looked for only where the plasmon lies under 5 eV.", "The absorption of a small sphere of it in water has no strong, clear peak between 0.5 and 5 eV, but rises to 77 μm² per μm³ by 5 eV. The sphere's plasmon needs ε₁ near −3.5 and a small ε₂.", "From 1.58 eV to 1.75 eV, ε₁ is negative for one polarisation and positive for another, and that is the widest of several such stretches. But to count as hyperbolic it has to be larger in size than ε₂ in both, and no such range is 0.05 eV wide. Within that stretch it comes nearest at 1.68 eV, where ε is −3.3 + 65i across c and 3.6 + 62i along c."]}, "run_times": {"this_property": ["r²SCAN single point with independent-particle optics (8 atoms, 512 k-points, 136 bands, k·p interpolation between the k-points): 1.8 min on 4 vCPUs (AMD EPYC)."]}}